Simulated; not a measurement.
{"formula": "AgCuIn2S4", "space_group": "I-42m", "property": "surface energy and band edges", "of": {"face": "(1 0 2)", "termination": "S, with AgCuIn2S2 at 0.12 Å beneath it as cut"}, "method": {"name": "r²SCAN on a slab, with HSE06 for the band edges that are marked so", "program": "dft", "known_error": "In our tests on ten faces, ionisation energies were on average 0.4 eV off in HSE06 and 0.8 in r²SCAN, and up to 1.1 and 1.7 too low (MgO), and seven faces' affinities 0.3 and 0.4 eV off on average, and up to 0.9 and 1.2; the surface energy is untested."}, "notes": ["The cut breaks 4.4 In–S (2.49 Å), 2.2 Ag–S (2.55 Å) and 2.2 Cu–S (2.30 Å) bonds per nm², for the two new faces together.", "The slab is bare and stoichiometric. A learned potential (PET-OMat) chose its cut and starting positions, from which r²SCAN relaxed it, with its middle held. A reconstruction may have been missed.", "The remaining notes are on the crystal's structure and ground state.", "r²SCAN puts Cu's and Ag's filled d levels too high, so such a compound's gap is typically 0.6 to 1.1 eV too narrow, and can close."], "structure": {"cell": {"a": 5.681, "c": 11.296}, "sites": [["Ag", "2a", 0, 0, 0], ["Cu", "2b", 0, 0, 0.5], ["In", "4d", 0, 0.5, 0.25], ["S", "8i", 0.2316, 0.2316, 0.3803]], "relaxed_in": "r²SCAN", "starting_structure": "a calculated one from the Alexandria database", "slab": {"atoms": 72, "thickness_A": 18.0, "surface_cell": {"a": 5.68, "b": 16.02, "gamma": 90.0}}}, "values": {"surface_energy_J_per_m2": 0.48, "ionisation_energy_eV": 5.4, "electron_affinity_eV": 5.08, "ionisation_energy_hse06_eV": 6.01, "electron_affinity_hse06_eV": 4.92, "gap_at_face_eV": 0.31, "tensile_surface_stress_averaged_over_directions_N_per_m": 0.2, "outer_atoms_move_out_from_slab_middle_A": {"S": -0.03}}, "ground_state": {"method": "r²SCAN", "program": "dft", "energy_above_hull_meV_per_atom": 6, "magnetic_order": "none"}, "run_times": {"this_property": ["The learned potential PET-OMat, first guess at the structure, which DFT may not use (8 atoms): 10 s on 4 vCPUs (Intel Xeon).", "The learned potential PET-OMat, screening and relaxations of candidate slabs, 3 runs (at most 128 atoms): from 57 s (1 face) to 4.5 min (13 faces) on 16 vCPUs, summing to 6.6 min.", "r²SCAN relaxation in a fixed cell, 8 runs (cell with vacuum): from 35 s (48 atoms, 9 k-points, 5 steps) to 2.5 min (96 atoms, 6 k-points, 5 steps) on 16 vCPUs (AMD EPYC), summing to 11 min.", "r²SCAN single point, 15 runs: from 13 s (16 atoms, 99 k-points) to 2.2 min (48 atoms, 60 k-points, cell with vacuum) on 16 vCPUs (AMD EPYC), summing to 16 min.", "r²SCAN single point, 7 runs: from 23 s (8 atoms, 170 k-points) to 2.3 min (8 atoms, 1,260 k-points) on 4 vCPUs (AMD EPYC), summing to 5.6 min.", "r²SCAN single point with band energies, 4 runs (cell with vacuum): from 79 s (64 atoms, 16 k-points, bands at 16 k-points) to 4.2 min (96 atoms, 9 k-points, bands at 14 k-points) on 16 vCPUs (AMD EPYC), summing to 12 min.", "r²SCAN single point with band energies, 2 runs (8 atoms, bands at 1 k-point): 7 s (75 k-points) and 8 s (5×5×5 k-mesh) on 4 vCPUs (AMD EPYC).", "HSE06 single point, 5 runs: from 13 s (8 atoms, 75 k-points) to 5.0 min (64 atoms, 4 k-points, cell with vacuum) on 16 vCPUs (AMD EPYC), summing to 12 min.", "Together these used 16 vCPU-hours.", "These runs were for 5 cuts of its faces together."]}}